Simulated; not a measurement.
{"formula": "Dy8Rh5C12", "space_group": "C2/m", "property": "Bader charges", "method": {"name": "r²SCAN, with Bader's analysis of the density", "program": "our DFT code", "known_error": "In our tests on ten compounds of lanthanides with 4f in the core, our DFT code's charge on the lanthanide was 0.03 to 0.08 e higher than VASP's, and no other element's differed by more."}, "notes": ["Sites are numbered by element in the order of the structure's list, and are given only where an element's atoms differ by 0.05 e or more.", "A Bader charge is not an oxidation state: in a salt it's usually smaller, and in an alloy it also counts how the atoms share the space.", "Our own script averages the atoms' charges, and gives any maximum of the density on a bond between two like atoms of a non-metal or metalloid to those atoms.", "Electrons between the atoms, as in an electride, count as an atom's unless the density has a maximum there.", "The remaining notes are on the crystal's structure and ground state.", "Dy is calculated as trivalent, with its 4f electrons held in the core, so their moment and levels are left out. Its PAW file is pslibrary's, regenerated with an added f projector that was set by agreement with VASP."], "structure": {"cell": {"a": 27.802, "b": 3.542, "c": 7.37, "beta": 93.73}, "sites": [["Dy", "4i", 0.2938, 0, 0.882], ["Dy", "4i", 0.3005, 0, 0.3913], ["Dy", "4i", 0.412, 0, 0.1722], ["Dy", "4i", 0.4532, 0, 0.7068], ["Rh", "2a", 0, 0, 0], ["Rh", "4i", 0.1093, 0, 0.4886], ["Rh", "4i", 0.1165, 0, 0.126], ["C", "4i", 0.0229, 0, 0.7551], ["C", "4i", 0.048, 0, 0.6137], ["C", "4i", 0.159, 0, 0.8788], ["C", "4i", 0.1681, 0, 0.3461], ["C", "4i", 0.2071, 0, 0.8697], ["C", "4i", 0.2161, 0, 0.3667]], "relaxed_in": "r²SCAN", "starting_structure": "a calculated one from the Materials Project"}, "values": {"mean_charges_e": {"Dy": 1.76, "Rh": -0.58, "C": -0.93}, "charges_of_unlike_sites_e": {"Dy1": 1.79, "Dy2": 1.79, "Dy3": 1.73, "Dy4": 1.73, "Rh1": -0.52, "Rh2": -0.5, "Rh3": -0.69, "C1": -0.92, "C2": -0.75, "C3": -0.96, "C4": -0.75, "C5": -1.11, "C6": -1.08}, "mean_basin_volumes_Å3": {"Dy": 15.0, "Rh": 20.0, "C": 11.9}}, "ground_state": {"method": "r²SCAN", "program": "our DFT code", "energy_above_hull_meV_per_atom": 0, "magnetic_order_without_4f_moments": "none"}, "run_times": {"this_property": ["Our DFT code, r²SCAN single point with Bader charges (25 atoms, 315 k-points): 66 s on 16 vCPUs (Intel Xeon)."]}}